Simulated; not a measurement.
{"formula": "ScPt12Sn3", "space_group": "P4/mmm", "property": "electric field gradients and quadrupole couplings", "method": {"name": "r²SCAN", "program": "dft", "known_error": "These runs use's own PAW data, which differ from the ground state's."}, "notes": ["The gradients are for atoms at rest. Vzz is the tensor's principal value of largest size. A coupling is the size of eQVzz/h, for the isotope's tabulated quadrupole moment Q (Stone, IAEA, INDC(NDS)-0833, 2021). A site's number counts its element's sites in the structure's order.", "Spin–orbit coupling is left out, which can move the gradients at and beside Pt and Sn. In our tests it moved some heavy elements' by next to nothing, and Bi's in Bi₂Se₃ by over half."], "caution": "Some of these results are doubtful; see the notes after them.", "structure": {"cell": {"a": 4.01, "c": 16.08}, "sites": [["Sc", "1a", 0, 0, 0], ["Pt", "1c", 0.5, 0.5, 0], ["Pt", "1d", 0.5, 0.5, 0.5], ["Pt", "2h", 0.5, 0.5, 0.2496], ["Pt", "4i", 0, 0.5, 0.1221], ["Pt", "4i", 0, 0.5, 0.3744], ["Sn", "1b", 0, 0, 0.5], ["Sn", "2g", 0, 0, 0.2468]], "relaxed_in": "r²SCAN", "starting_structure": "a guess, made by putting other elements into another crystal's structure, and relaxing or resizing it with learned potentials"}, "values": {"sites": {"Sc": {"Vzz_1e21_V_per_m2": 0.09, "asymmetry": 0.0, "isotope": "45Sc", "quadrupole_coupling_size_MHz": 0.458, "highest_NQR_line_MHz": 0.098}, "Pt1": {"Vzz_1e21_V_per_m2": -7.34, "asymmetry": 0.0, "Vzz_axis": "along c"}, "Pt2": {"Vzz_1e21_V_per_m2": -16.3, "asymmetry": 0.0, "Vzz_axis": "along c"}, "Pt3": {"Vzz_1e21_V_per_m2": -16.5, "asymmetry": 0.0, "Vzz_axis": "along c"}, "Pt4": {"Vzz_1e21_V_per_m2": -11.9, "asymmetry": 0.0, "Vzz_axis": "at right angles to c"}, "Pt5": {"Vzz_1e21_V_per_m2": -16.4, "asymmetry": 0.0, "Vzz_axis": "at right angles to c"}, "Sn1": {"Vzz_1e21_V_per_m2": 0.57, "asymmetry": 0.0}, "Sn2": {"Vzz_1e21_V_per_m2": 0.8, "asymmetry": 0.0}}}, "ground_state": {"method": "r²SCAN", "program": "dft", "energy_above_hull_meV_per_atom": 0, "magnetic_order": "none"}, "notes_on_the_results": {"notes": ["By Löwdin's projections in the DFT code, Pt2's d orbitals hold 9.07 electrons, and dxy + dx²−y² − (dxz + dyz)/2 − dz² is +0.01, with z along the axis of Vzz; Pt3's d orbitals hold 9.07 electrons, and dxy + dx²−y² − (dxz + dyz)/2 − dz² is +0.02, with z along the axis of Vzz; Pt5's d orbitals hold 9.06 electrons, and dxy + dx²−y² − (dxz + dyz)/2 − dz² is +0.01, with z along the axis of Vzz. These counts move charge from anions to cations, so they compare only between sites with like neighbours, and to about 0.03 electron. A positive imbalance makes Vzz more positive, but uneven p orbitals, which aren't counted, often outweigh it.", "The gradient at Pt1, Pt2, Pt3, Pt4 and Pt5 is what is left of large parts that cancel.", "At Sc, Sn1 and Sn2, a coarser mesh of k-points may change the gradient by up to a quarter, or by 0.04 × 10²¹ V/m² where it is small.", "We haven't compared a gradient at Pt1, Pt2, Pt3, Pt4 and Pt5 with measurement, so the known error doesn't cover it."]}, "run_times": {"this_property": ["r²SCAN single point with electric field gradients (16 atoms, 726 k-points): 92 s on 4 vCPUs (Intel Xeon).", "r²SCAN single point with electric field gradients on a coarser k-mesh as a check (16 atoms, 324 k-points): 45 s on 4 vCPUs (Intel Xeon).", "r²SCAN single point (16 atoms, 864 k-points): 21 s on 16 vCPUs (AMD EPYC).", "Together these used 15 vCPU-minutes."]}}